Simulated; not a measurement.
{"formula": "YHfSi", "space_group": "P4/nmm", "property": "magnetic ordering temperature, exchange couplings and magnons", "method": {"name": "r²SCAN linear response, with a classical Monte Carlo", "program": "The DFT code and UppASD 6.0.2"}, "notes": ["The spins are turned slightly, with all the electrons free to relax, and the energy is mapped on E = −Σ J e·e over pairs of unit vectors, so a positive J favours parallel spins.", "The model leaves out anisotropy, which can hold a collinear order against a small gain.", "The Curie–Weiss temperature is much rougher than an ordering temperature, and can have the wrong sign where couplings compete.", "A coupling's neighbours are the number of such pairs that an atom of its first site has, on average.", "The values leave out spin–orbit coupling."], "caution": "Some of these results are doubtful; see the notes after them.", "structure": {"origin_choice": 2, "cell": {"a": 4.165, "c": 7.763}, "sites": [["Y", "2c", 0.25, 0.25, 0.3485], ["Hf", "2a", 0.75, 0.25, 0], ["Si", "2c", 0.25, 0.25, 0.7496]], "relaxed_in": "r²SCAN", "starting_structure": "a calculated one from the Alexandria database"}, "values": {"curie_temperature_K": null, "mean_field_temperature_K": null, "curie_weiss_temperature_K": 10, "model_keeps_the_order": false, "magnon_bandwidth_meV": null, "mean_spins_with_what_they_induce_μB": {"Y": 0.18, "Hf": 0.22}, "chief_couplings": [{"pair": "Hf–Hf", "distance_Å": 2.95, "neighbours": 4, "spins": "parallel", "J_meV": 2.44}, {"pair": "Hf–Hf", "distance_Å": 4.17, "neighbours": 4, "spins": "parallel", "J_meV": -1.01}, {"pair": "Hf–Hf", "distance_Å": 5.89, "neighbours": 4, "spins": "parallel", "J_meV": -0.84}, {"pair": "Hf–Hf", "distance_Å": 6.59, "neighbours": 8, "spins": "parallel", "J_meV": 0.69}, {"pair": "Y–Hf", "distance_Å": 3.41, "neighbours": 4, "spins": "opposed", "J_meV": -0.48}, {"pair": "Y–Y", "distance_Å": 3.77, "neighbours": 4, "spins": "parallel", "J_meV": 2.33}, {"pair": "Y–Y", "distance_Å": 4.17, "neighbours": 4, "spins": "parallel", "J_meV": 0.89}]}, "ground_state": {"method": "r²SCAN", "program": "dft", "energy_above_hull_meV_per_atom": 67, "magnetic_order": "ferrimagnetic", "kind_of_order_is_decided_in_this_method": false}, "notes_on_the_results": {"notes": ["No d or f shell in it has a moment of over 0.25 μB, so the model takes the atoms with the largest moments for its spins. Such moments needn't act as rigid spins, so its temperatures may be far off.", "In this calculation it is a metal.", "All of one atom's couplings add up to: Y +15.7, Hf +10.6 meV. In such a sum each counts as positive where it favours this order. The model fades them out between 12 and 24 Å, and each sum is of the faded ones, though the chief couplings are given whole. In the model, parallel spins lie 5.1 meV per spin above this order, with the structure held.", "Cooled in UppASD, the model ends in a spiral or canted state, 0.16 meV per spin below this order. That gain is 2.4% of the cooled state's energy. In that state the Y–Hf pairs at 3.41 Å that are opposed in this order have a mean cosine of −0.70, and the Y–Y pairs at 6.16 Å that are parallel in this order have a mean cosine of −0.02.", "In a classical Monte Carlo (UppASD) the cooled state orders at 54 K, against 69 K in mean field. Since that state isn't the collinear order that was calculated, neither of its temperatures is given as a value. Moments this small change their size as they turn, which the model leaves out, so the temperatures may be wrong by a factor of two or more. In a ferrimagnet the Curie–Weiss temperature describes only the susceptibility far above the transition, and says little about the transition itself.", "The response is on a k-mesh of 864 points, with a smearing of 0.1 eV.", "A metal's distant couplings converge slowly. In our test on 142 metals of up to 16 atoms, by the force theorem, a k-mesh 1.5 times as fine, with the couplings faded out by 36 Å, changed the mean-field temperature by a median 1%. It changed those stiffnesses and magnon speeds that we would give as values by a median 3%, and one in ten by over 14%, and it reversed the order's stability against small turns in 9 of the metals.", "The remaining notes are on the crystal's structure and ground state.", "The magnetic order is undecided, since the lowest states are too close to rank with confidence. DFT often gives a metal weak moments that the real one lacks, so this one's may not be real."]}, "run_times": {"this_property": ["r²SCAN single point (6 atoms, 128 k-points, spin-polarised, light settings): 10 s on 4 vCPUs (AMD EPYC).", "r²SCAN single point with exchange couplings (6 atoms, 864 k-points, spin-polarised): 7.7 min on 8 vCPUs (Intel Xeon).", "UppASD, classical Heisenberg Monte Carlo temperature scan with the model's ground state (4 spins and 3,452 couplings per cell, supercells of some thousands of spins): 6.2 min on 4 vCPUs (Intel Xeon).", "Together these used 87 vCPU-minutes."]}}